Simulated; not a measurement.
{"material": "amorphous Ta₈₂Ti₁₈ oxide", "nominal_atomic_percent": {"O": 70.67, "Ta": 24.05, "Ti": 5.28}, "how_its_cells_were_made": "The learned potential PET-MAD-S 1.6 cooled 6 melts of about 100 atoms (starting temperature 4000 to 4300 K) at 89 to 94 K/ps, with its pressure corrected to DFT's, to 45% of their starting temperature, and then to 300 K in a few ps. VASP, in r²SCAN+rVV10 without spin, then relaxed each glass's atoms and volume at 0 K. Springs kept the hot anions from pairing. So fast a quench leaves more disorder than a real glass has, and the composition may really crystallise or unmix.", "cell": "Number 4 of 6. One cell's values scatter about the glass's.", "atoms_in_the_cell": {"O": 70, "Ta": 24, "Ti": 5}, "structure": {"method": "A learned potential's quench, last relaxed in r²SCAN+rVV10 by our DFT code.", "cubic_cell_side_angstrom": 11.278, "positions_angstrom": {"O": [[4.78, 8.33, 9.75], [7.64, 7.12, 5.34], [1.71, 4.17, 0.82], [9.59, 9.1, 4.59], [3.09, 1.13, 10.26], [3.99, 1.6, 6.98], [6.85, 6.6, 9.85], [6.86, 9.07, 8.41], [0.58, 2.13, 2.71], [10.41, 6.26, 5.08], [1.34, 10.21, 3.23], [8.44, 6.28, 2.76], [7.8, 11.12, 2.95], [10.39, 11.24, 3.15], [9.18, 8.88, 1.75], [1.87, 11.15, 7.49], [10.23, 1.97, 7.7], [10.95, 11.15, 0.75], [2.54, 7.51, 8.64], [3.08, 0.11, 4.77], [5.65, 7.98, 1.65], [7.62, 4.44, 0.76], [0.93, 4.83, 3.4], [4.42, 3.96, 8.31], [8.31, 0.72, 5.59], [5.32, 0.64, 3.49], [8.75, 6.84, 11.22], [6.59, 1.82, 8.28], [8.34, 0.29, 0.22], [4.76, 10.78, 1.09], [0.96, 8.45, 5.23], [4.75, 6.87, 4.47], [5.31, 6.95, 7.39], [0.76, 8.41, 0.7], [0.85, 3.77, 9.2], [2.93, 9.75, 10.77], [4.22, 3.02, 0.77], [2.73, 0.7, 1.79], [8.84, 2.44, 9.97], [5.36, 10.32, 6.55], [3.42, 7.77, 0.73], [8.44, 0.06, 8.55], [10.9, 5.66, 1.02], [4.01, 9.25, 3.26], [0.94, 9.4, 9.46], [10.86, 7.41, 2.88], [10.21, 9.93, 7.57], [7.44, 2.61, 3.03], [7.06, 4.35, 9.12], [9.64, 8.96, 10.46], [10.92, 3.15, 0.15], [2.23, 5.97, 10.7], [6.14, 4.66, 6.73], [0.21, 7.41, 7.48], [6.64, 4.93, 3.98], [5.87, 1.25, 10.7], [4.2, 5.51, 2.08], [6.14, 2.32, 5.47], [9.88, 4.85, 9.81], [9.64, 3.89, 2.72], [4.68, 5.37, 10.43], [2.25, 7.2, 3.01], [11.05, 0.05, 5.7], [6.79, 9.39, 11.02], [3.95, 10.45, 8.58], [2.08, 6.15, 5.7], [3.33, 8.94, 6.54], [0.09, 7.0, 10.13], [0.54, 0.93, 9.68], [8.93, 7.59, 8.42]], "Ta": [[4.13, 7.42, 2.73], [7.62, 1.07, 9.89], [0.83, 0.34, 2.11], [3.57, 4.75, 0.54], [9.57, 0.39, 6.93], [10.36, 7.58, 0.86], [6.16, 6.0, 5.36], [0.08, 3.79, 2.04], [9.2, 7.29, 4.17], [2.16, 10.98, 9.36], [2.04, 7.97, 10.55], [0.93, 6.56, 4.13], [3.59, 11.07, 6.54], [5.56, 5.43, 8.73], [10.8, 2.45, 9.53], [10.54, 8.5, 8.68], [9.13, 10.74, 1.72], [0.45, 5.07, 10.58], [5.09, 8.9, 7.92], [7.85, 8.22, 9.93], [5.47, 2.72, 7.2], [7.0, 1.24, 4.12], [1.96, 7.64, 6.81], [4.94, 9.08, 0.25]], "Ti": [[3.79, 11.02, 3.1], [4.29, 1.23, 0.29], [7.9, 4.46, 2.54], [11.22, 9.99, 4.55], [8.17, 5.13, 10.42]]}}, "density": {"method": "The volume that VASP's r²SCAN+rVV10 gave after the learned potential's quench.", "known_error": "It was 4% from the measured density (root mean square) in 45 oxide glasses and dense films.", "g_per_cm3": 6.6}, "thermal_conductivity": {"method": "Calculated by the harmonic theory of Allen and Feldman, in r²SCAN+rVV10 without spin, by our plane-wave PAW DFT code. That relaxed the cell's atoms again at its volume, to 0.003 eV/Å, and found its force constants by perturbation theory, at 500 eV and Γ. They were interpolated to 4×4×4 wavevectors, with the long-ranged forces of the Born charges. A mode's diffusivity sums its couplings to the others by the heat flux, and we gave that sum's delta function a Gaussian's standard deviation of 1.1 meV, which is four spacings of the lower half of the modes. The modes have Bose–Einstein statistics, and the structure is frozen at every temperature. Anharmonicity, the long free paths of sound waves, any electrons' heat and a film's interfaces are left out.", "known_error": "It usually reads low, and it failed its check on films. For about 55 bulk oxide glasses at room temperature, it gave a median 0.8 of the measured value, and 0.65 to 1.1 for eight in ten. About a quarter of those were measured as diffusivities, which we multiplied by our own heat capacities. For 19 oxide and nitride films the median was 0.8 too, but that range was 0.5 to 1.6, and it predicted the changes between one laboratory's films no better than assuming none. In–Zn and In–Ga–Zn oxides read 0.45 to 0.75, and no oxide of Hf or Zr could be checked. Other temperatures are nearly unchecked, and the cold values can be much lower still, as Si₃N₄'s was at 100 K.", "at_300_k_w_per_m_k": 0.639, "along_x_y_and_z_at_300_k_w_per_m_k": [0.687, 0.594, 0.635], "by_temperature_w_per_m_k": {"100 K": 0.339, "150 K": 0.453, "200 K": 0.534, "250 K": 0.594, "300 K": 0.639, "400 K": 0.698, "500 K": 0.733, "600 K": 0.754}}, "dielectric_response": {"method": "Perturbation theory in r²SCAN+rVV10 by our DFT code, on a shifted 2×2×2 mesh, with the ions' part from the harmonic modes at Γ. One soft mode can dominate that part in a cell.", "known_error": "These weren't themselves checked against measurements. In 356 oxide cells both constants were a median 2% above those of a method in VASP, whose static constant erred by about 25% against measured oxides. That one was 1.6 to 1.8 times too high for five of nine films with much La or Zr, and only 0.4 to 0.6 of the four highest measured constants, those of Nb₂O₅, SrTa₂O₆, LaLuO₃ and a bismuth borate.", "electronic_dielectric_constant": 4.16, "static_dielectric_constant": 17.8, "mean_born_charges_e": {"O": -2.44, "Ta": 6.06, "Ti": 5.16}}, "run_times": ["r²SCAN+rVV10 relaxation, perturbation theory with a field and Allen–Feldman sums in our DFT code (99 atoms): 652 s on 16 vCPUs (AMD EPYC)."]}